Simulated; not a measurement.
{"formula": "C22H18F4I2N2S2", "space_group": "P-1", "property": "Bader charges", "method": {"name": "r²SCAN+rVV10, with Bader's analysis of the density", "program": "our DFT code", "known_error": "In our tests on over 100 crystals, our DFT code's and VASP's mean charges of an element differed by 0.01 e in the median, and by about 0.3 e at most, in perchlorates, where our DFT code's match a calculation with all the electrons."}, "notes": ["Sites are numbered by element in the order of the structure's list, and are given only where an element's atoms differ by 0.05 e or more.", "A Bader charge is not an oxidation state: in a salt it's usually smaller, and in an alloy it also counts how the atoms share the space.", "Our own script averages the atoms' charges, and gives any maximum of the density on a bond between two like atoms of a non-metal or metalloid to those atoms.", "The values leave out spin–orbit coupling.", "The remaining notes are on the crystal's structure and ground state.", "In a crystal of molecules, the gap in r²SCAN+rVV10 was typically 35 to 45% narrower than by G₀W₀ in our tests."], "values": {"mean_charges_e": {"C": 0.1, "H": 0.14, "N": -1.29, "S": -0.01, "I": 0.24, "F": -0.69}, "charges_of_unlike_sites_e": {"C1": -0.02, "C2": 0.3, "C3": -0.03, "C4": -0.05, "C5": -0.04, "C6": -0.16, "C7": -0.04, "C8": -0.04, "C9": 0.63, "C10": 0.62, "C11": -0.03, "H1": 0.03, "H2": 0.05, "H3": 0.44, "H4": 0.48, "H5": 0.02, "H6": 0.06, "H7": 0.08, "H8": 0.05, "H9": 0.08}, "mean_basin_volumes_Å3": {"C": 9.9, "H": 6.1, "N": 15.2, "S": 29.9, "I": 41.8, "F": 15.4}}, "structure": {"cell": {"a": 8.031, "b": 8.425, "c": 9.251, "alpha": 100.07, "beta": 92.2, "gamma": 111.11}, "sites": [["C", "2i", 0.0346, 0.4202, 0.207], ["C", "2i", 0.1359, 0.8308, 0.5999], ["C", "2i", 0.1454, 0.6024, 0.7396], ["C", "2i", 0.225, 0.7191, 0.6475], ["C", "2i", 0.2421, 0.5074, 0.7846], ["C", "2i", 0.3441, 0.974, 0.072], ["C", "2i", 0.3943, 0.7373, 0.6029], ["C", "2i", 0.4079, 0.5218, 0.737], ["C", "2i", 0.4139, 0.1157, 0.005], ["C", "2i", 0.4321, 0.8588, 0.0653], ["C", "2i", 0.4841, 0.6372, 0.6455], ["H", "2i", 0.0467, 0.4737, 0.1072], ["H", "2i", 0.0567, 0.2982, 0.1832], ["H", "2i", 0.0817, 0.3785, 0.5035], ["H", "2i", 0.0914, 0.1769, 0.5131], ["H", "2i", 0.1449, 0.5124, 0.2882], ["H", "2i", 0.1856, 0.4205, 0.859], ["H", "2i", 0.4547, 0.831, 0.5348], ["H", "2i", 0.3854, 0.3483, 0.3905], ["H", "2i", 0.4784, 0.4457, 0.774], ["N", "2i", 0.0268, 0.2476, 0.472], ["S", "2i", 0.2408, 0.0477, 0.6408], ["I", "2i", 0.1169, 0.9392, 0.1834], ["F", "2i", 0.334, 0.2301, 0.0064], ["F", "2i", 0.3698, 0.72, 0.1276]], "relaxed_in": "r²SCAN+rVV10", "starting_structure": "a measured one from the Crystallography Open Database"}, "ground_state": {"method": "r²SCAN+rVV10", "program": "our DFT code", "energy_above_hull_meV_per_atom": 266, "magnetic_order": "none"}, "notes_on_the_results": {"notes": ["The remaining notes are on the crystal's structure and ground state.", "Its volume ends 8% smaller than in the measured structure from which it began. The calculation leaves out thermal and zero-point expansion."]}, "run_times": {"this_property": ["Our DFT code, r²SCAN+rVV10 single point with Bader charges (50 atoms, 72 k-points): 45 s on 16 vCPUs (Intel Xeon)."]}}